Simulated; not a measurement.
{"formula": "Na4LiCe3Se8", "space_group": "R-3m", "property": "a calculation that gave no result", "of": {"calculation": "magnetocrystalline anisotropy", "settings": {"functional": "r2SCAN", "self-consistent": false}}, "method": {"name": "magnetocrystalline anisotropy, for the crystal as relaxed in r²SCAN+rVV10", "program": "dft"}, "notes": ["The remaining notes are on the crystal's structure and ground state.", "r²SCAN leaves the 4f electron of trivalent Ce at the Fermi level, which can make an insulator a metal. A partly filled 4f shell has several states in r²SCAN, and a calculation can end in one that is up to 0.1 eV per atom above the lowest.", "r²SCAN+rVV10 can give a metal moments that are too large, or that the real one lacks, and can choose the wrong order."], "caution": "The crystal's structure or ground state is in some doubt; see the notes after the results.", "structure": {"cell": {"a": 8.367, "c": 20.356}, "sites": [["Na", "3a", 0, 0, 0], ["Na", "9e", 0.5, 0, 0], ["Li", "3b", 0, 0, 0.5], ["Ce", "9d", 0.5, 0, 0.5], ["Se", "6c", 0, 0, 0.2471], ["Se", "18h", 0.1649, 0.8351, 0.09]], "relaxed_in": "r²SCAN+rVV10", "starting_structure": "a calculated one from the Alexandria database"}, "ground_state": {"method": "r²SCAN+rVV10", "program": "dft", "energy_above_hull_meV_per_atom": 23, "magnetic_order": "ferromagnetic", "kind_of_order_is_decided_in_this_method": false}, "notes_on_the_results": {"notes": ["The anisotropy is not settled, since the spins' response to spin–orbit coupling could not be solved.", "The remaining notes are on the crystal's structure and ground state.", "The magnetic order is undecided, since the lowest states are too close to rank with confidence.", "The ground state's Fermi level lies less than 0.1 eV above a gap of about 0.6 eV, with 1 electron between them for every 16 atoms, and less than 0.1 eV below a gap of about 0.4 eV, with 2 holes between them for every 16 atoms."]}, "run_times": {"this_calculation": ["r²SCAN single point with force-theorem magnetic anisotropy, stopped by an error (16 atoms, 98 k-points, spin-polarised): 5.1 min on 16 vCPUs (Intel Xeon)."]}}